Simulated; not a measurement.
{"formula": "RuTe2", "space_group": "Pnnm", "property": "surface energy and band edges", "of": {"face": "(1 1 0)", "termination": "Te, with Te at 1.09 Å and 2 Ru at 1.70 Å beneath it as cut"}, "method": {"name": "r²SCAN on a slab, with HSE06 for the band edges that are marked so", "program": "dft", "known_error": "In our tests on ten faces, ionisation energies were on average 0.4 eV off in HSE06 and 0.8 in r²SCAN, and up to 1.1 and 1.7 too low (MgO), and seven faces' affinities 0.3 and 0.4 eV off on average, and up to 0.9 and 1.2; the surface energy is untested."}, "notes": ["The band edges given are the crystal's own.", "The surface stress is rough: in our test on one face of a metal, it went from 0.8 to 1.9 N/m with the mesh and the thickness.", "The cut breaks 5.9 Ru–Te (2.64 Å) and 5.9 Te–Te (2.90 Å) bonds per nm², for the two new faces together.", "The slab is bare and stoichiometric. A learned potential (PET-OMat) chose its cut and starting positions, from which r²SCAN relaxed it, with its middle held. A reconstruction may have been missed.", "The values leave out spin–orbit coupling."], "caution": "Some of these results are doubtful; see the notes after them.", "structure": {"cell": {"a": 5.334, "b": 6.441, "c": 4.039}, "sites": [["Ru", "2a", 0, 0, 0], ["Te", "4g", 0.2196, 0.3671, 0]], "relaxed_in": "r²SCAN", "starting_structure": "a measured one from the Crystallography Open Database", "slab": {"atoms": 36, "thickness_A": 24.6, "surface_cell": {"a": 4.04, "b": 8.36, "gamma": 90.0}}}, "values": {"surface_energy_J_per_m2": 1.15, "ionisation_energy_eV": 4.95, "electron_affinity_eV": 4.43, "ionisation_energy_hse06_eV": 5.06, "electron_affinity_hse06_eV": 3.98, "work_function_eV": 5.03, "gap_at_face_eV": 0.0, "tensile_surface_stress_averaged_over_directions_N_per_m": 1.2, "outer_atoms_move_out_from_slab_middle_A": {"Te": -0.12}}, "ground_state": {"method": "r²SCAN", "program": "dft", "energy_above_hull_meV_per_atom": 0, "magnetic_order": "none"}, "notes_on_the_results": {"notes": ["The face has states of its own at the Fermi level. Moments or a larger reconstruction could open a gap and lower the energy.", "The band edges in HSE06 rest on its gap for the crystal, of 1.08 eV. In our tests on eight semiconductors of Ru or Ir, HSE06's gaps were 0.3 eV wider than measured on average, and r²SCAN's were the nearer in six.", "HSE06 was run on a mesh that is coarse for a slab with no gap, so its band edges are less sure.", "The remaining notes are on the crystal's structure and ground state.", "Without spin–orbit coupling, a narrow gap in r²SCAN of a compound of Sb, Te, Hg or Tl can be too wide as well as too narrow."]}, "run_times": {"this_property": ["The learned potential PET-OMat, first guess at the structure, which DFT may not use (6 atoms): 9 s on 4 vCPUs (AMD EPYC).", "The learned potential PET-OMat, screening and relaxations of candidate slabs, 3 runs (at most 128 atoms): from 25 s (1 face) to 2.4 min (14 faces) on 16 vCPUs (AMD EPYC), summing to 3.5 min.", "r²SCAN relaxation in a fixed cell, 3 runs (cell with vacuum): from 53 s (24 atoms, 18 k-points, 7 steps) to 93 s (24 atoms, 45 k-points, 5 steps) on 4 vCPUs, summing to 3.6 min.", "r²SCAN relaxation in a fixed cell, 5 runs (cell with vacuum): from 14 s (12 atoms, 30 k-points, 5 steps) to 67 s (36 atoms, 45 k-points, 4 steps) on 16 vCPUs, summing to 3.1 min.", "r²SCAN single point, 8 runs: from 10 s (6 atoms, 275 k-points) to 95 s (30 atoms, 25 k-points, cell with vacuum) on 4 vCPUs, summing to 5.9 min.", "r²SCAN single point, 4 runs (cell with vacuum): from 26 s (12 atoms, 154 k-points) to 80 s (36 atoms, 98 k-points) on 16 vCPUs (AMD EPYC), summing to 3.0 min.", "r²SCAN single point with band energies, 2 runs (cell with vacuum): 47 s (42 atoms, 25 k-points, bands at 16 k-points) and 71 s (18 atoms, 154 k-points, bands at 33 k-points) on 16 vCPUs (AMD EPYC).", "r²SCAN single point with band energies, 2 runs (6 atoms, bands at 1 k-point): 10 s (128 k-points) and 10 s (180 k-points) on 4 vCPUs (AMD EPYC).", "HSE06 single point with band energies (6 atoms, 128 k-points, bands at 5 k-points): 19 s on 16 vCPUs (AMD EPYC).", "HSE06 single point, 3 runs (cell with vacuum): from 3.3 min (12 atoms, 20 k-points) to 36 min (24 atoms, 15 k-points) on 16 vCPUs (AMD EPYC), summing to 56 min.", "Together these used 19 vCPU-hours.", "These runs were for 3 cuts of its faces together."]}}